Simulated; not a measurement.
{"material": "amorphous Ba₀.₉La₀.₁O₁.₀₅ on GaN", "family": "amorphous insulators on GaN and silicon carbide", "design": {"channel": "GaN", "host": "Ba", "guest": "La", "share": 0.1, "nitrogen": 0}, "what": "one periodic stack of amorphous Ba₀.₉La₀.₁O₁.₀₅ and GaN(0001), with two interfaces", "formula": "Ba41Ga120La4H18N120O56", "method": "Quenched from the melt with the learned potential PET-MAD, and partly relaxed in r²SCAN with the channel's inner planes held. The barriers use this stack's line-up, HSE06 edges for the channel, and dielectric-dependent PBE0 edges for the vibrating glass. The channel is two mirrored halves, whose backs are capped with hydrogen and face each other across a gap.", "check_against_measurements": {"summary": "Barriers for holes were compared with 18 photoemission values from three groups, mostly of simple oxides on GaN. A change of insulator within one group's values was 0.63 eV off, against 1.03 eV for predicting no change, but among the metal oxides alone it was hardly better than predicting no change. Barriers for electrons failed the same check (1.6 eV off, no better than no change), and oxynitrides, the interface's own dipole and the other properties are unchecked.", "properties": {"barrier for holes": {"bar": "missed, with an error in a change of 0.63 eV, where 0.5 was allowed and predicting no change gives 1.03", "least_change_taken_as_resolved": "0.65 eV"}}, "failed": {"barrier for electrons": "an error in a change of 1.63 eV, against a bar of 0.50 and 1.60 for predicting no change"}}, "known_limit": "Against 12 measured cases on GaN and SiC, ten of this method's conduction edges were within about 0.8 eV, as often high as low. MgO's was about 3 eV too low, and that of an oxide of Al and Ti 1.5 eV too high. So a change in the barrier for electrons between insulators was no better than predicting none.", "caveats": ["By our own rule, a cell is partly crystallised if its cations' strongest Bragg peak is over half a perfect crystal's. Glassy ones have 0.15 to 0.4 of it, and some lie between.", "The hybrid's gaps of these glasses can miss those of real films by about 2 eV either way. Silica's is 9.9 eV against a measured 8.9 (Afanas'ev and Stesmans, 2000), and MgO's barriers on GaN are 2.3 eV for holes and 0.1 for electrons, against a measured 1.2 and 2.8 (Supardan and colleagues, 2019)."], "quench_ps": 13.8, "partly_crystallised": false, "strongest_bragg_peak_of_the_cations": 0.42, "barriers_ev": {"electrons": 1.063, "holes": -0.351}, "r2scan_gap_at_one_k_point_ev": 1.315, "largest_force_left_ev_angstrom": 0.175, "structure_from_learned_potential": {"lattice_angstrom": [[9.567, 5.524, 0.0], [-9.567, 5.524, 0.0], [0.0, 0.0, 54.417]], "sites_fractional": [["Ga", 0.9911, 0.5099, 0.5141], ["Ga", 0.1621, 0.8272, 0.5082], ["Ga", 0.0021, 0.9882, 0.5177], ["Ga", 0.1719, 0.3329, 0.5185], ["Ga", 0.3338, 0.6599, 0.519], ["Ga", 0.334, 0.1706, 0.5174], ["Ga", 0.5229, 0.5052, 0.5165], ["Ga", 0.6712, 0.8375, 0.5086], ["Ga", 0.4951, 0.9953, 0.5178], ["Ga", 0.6605, 0.3269, 0.505], ["Ga", 0.8256, 0.6398, 0.5198], ["Ga", 0.8389, 0.1774, 0.5187], ["N", 0.1711, 0.6638, 0.5033], ["N", 0.3311, 0.9989, 0.5044], ["N", 0.1637, 0.1618, 0.505], ["N", 0.3451, 0.4991, 0.5061], ["N", 0.4984, 0.831, 0.5047], ["N", 0.4954, 0.331, 0.502], ["N", 0.6773, 0.675, 0.5027], ["N", 0.84, 0.0079, 0.5057], ["N", 0.664, 0.1593, 0.504], ["N", 0.8242, 0.4921, 0.5], ["N", 0.9902, 0.8183, 0.5036], ["N", 0.0049, 0.3429, 0.5055], ["Ga", 0.1678, 0.6644, 0.4671], ["Ga", 0.3349, 0.0024, 0.4677], ["Ga", 0.1663, 0.1665, 0.469], ["Ga", 0.3347, 0.4995, 0.4694], ["Ga", 0.4972, 0.8321, 0.4679], ["Ga", 0.496, 0.3333, 0.4664], ["Ga", 0.6679, 0.6655, 0.4672], ["Ga", 0.8372, 0.0036, 0.4681], ["Ga", 0.6671, 0.1623, 0.4673], ["Ga", 0.835, 0.5024, 0.4655], ["Ga", 0.9959, 0.8315, 0.4677], ["Ga", 0.0015, 0.3346, 0.469], ["N", 0.0, 0.5, 0.4561], ["N", 0.1667, 0.8333, 0.4561], ["N", 0.0, 0.0, 0.4561], ["N", 0.1667, 0.3333, 0.4561], ["N", 0.3333, 0.6667, 0.4561], ["N", 0.3333, 0.1667, 0.4561], ["N", 0.5, 0.5, 0.4561], ["N", 0.6667, 0.8333, 0.4561], ["N", 0.5, 0.0, 0.4561], ["N", 0.6667, 0.3333, 0.4561], ["N", 0.8333, 0.6667, 0.4561], ["N", 0.8333, 0.1667, 0.4561], ["Ga", 0.0, 0.5, 0.4201], ["Ga", 0.1667, 0.8333, 0.4201], ["Ga", 0.0, 0.0, 0.4201], ["Ga", 0.1667, 0.3333, 0.4201], ["Ga", 0.3333, 0.6667, 0.4201], ["Ga", 0.3333, 0.1667, 0.4201], ["Ga", 0.5, 0.5, 0.4201], ["Ga", 0.6667, 0.8333, 0.4201], ["Ga", 0.5, 0.0, 0.4201], ["Ga", 0.6667, 0.3333, 0.4201], ["Ga", 0.8333, 0.6667, 0.4201], ["Ga", 0.8333, 0.1667, 0.4201], ["N", 0.1667, 0.6667, 0.4084], ["N", 0.3333, 1.0, 0.4084], ["N", 0.1667, 0.1667, 0.4084], ["N", 0.3333, 0.5, 0.4084], ["N", 0.5, 0.8333, 0.4084], ["N", 0.5, 0.3333, 0.4084], ["N", 0.6667, 0.6667, 0.4084], ["N", 0.8333, 1.0, 0.4084], ["N", 0.6667, 0.1667, 0.4084], ["N", 0.8333, 0.5, 0.4084], ["N", 0.0, 0.8333, 0.4084], ["N", 1.0, 0.3333, 0.4084], ["Ga", 0.1667, 0.6667, 0.3724], ["Ga", 0.3333, 1.0, 0.3724], ["Ga", 0.1667, 0.1667, 0.3724], ["Ga", 0.3333, 0.5, 0.3724], ["Ga", 0.5, 0.8333, 0.3724], ["Ga", 0.5, 0.3333, 0.3724], ["Ga", 0.6667, 0.6667, 0.3724], ["Ga", 0.8333, 1.0, 0.3724], ["Ga", 0.6667, 0.1667, 0.3724], ["Ga", 0.8333, 0.5, 0.3724], ["Ga", 0.0, 0.8333, 0.3724], ["Ga", 1.0, 0.3333, 0.3724], ["N", 0.0, 0.5, 0.3607], ["N", 0.1667, 0.8333, 0.3607], ["N", 0.0, 0.0, 0.3607], ["N", 0.1667, 0.3333, 0.3607], ["N", 0.3333, 0.6667, 0.3607], ["N", 0.3333, 0.1667, 0.3607], ["N", 0.5, 0.5, 0.3607], ["N", 0.6667, 0.8333, 0.3607], ["N", 0.5, 0.0, 0.3607], ["N", 0.6667, 0.3333, 0.3607], ["N", 0.8333, 0.6667, 0.3607], ["N", 0.8333, 0.1667, 0.3607], ["Ga", 0.0, 0.5, 0.3247], ["Ga", 0.1667, 0.8333, 0.3247], ["Ga", 0.0, 0.0, 0.3247], ["Ga", 0.1667, 0.3333, 0.3247], ["Ga", 0.3333, 0.6667, 0.3247], ["Ga", 0.3333, 0.1667, 0.3247], ["Ga", 0.5, 0.5, 0.3247], ["Ga", 0.6667, 0.8333, 0.3247], ["Ga", 0.5, 0.0, 0.3247], ["Ga", 0.6667, 0.3333, 0.3247], ["Ga", 0.8333, 0.6667, 0.3247], ["Ga", 0.8333, 0.1667, 0.3247], ["N", 0.1667, 0.6667, 0.3129], ["N", 0.3333, 1.0, 0.3129], ["N", 0.1667, 0.1667, 0.3129], ["N", 0.3333, 0.5, 0.3129], ["N", 0.5, 0.8333, 0.3129], ["N", 0.5, 0.3333, 0.3129], ["N", 0.6667, 0.6667, 0.3129], ["N", 0.8333, 1.0, 0.3129], ["N", 0.6667, 0.1667, 0.3129], ["N", 0.8333, 0.5, 0.3129], ["N", 0.0, 0.8333, 0.3129], ["N", 1.0, 0.3333, 0.3129], ["H", 0.3333, 1.0, 0.2942], ["H", 0.1667, 0.1667, 0.2942], ["H", 0.3333, 0.5, 0.2942], ["H", 0.5, 0.8333, 0.2942], ["H", 0.6667, 0.6667, 0.2942], ["H", 0.6667, 0.1667, 0.2942], ["H", 0.8333, 0.5, 0.2942], ["H", 0.0, 0.8333, 0.2942], ["H", 1.0, 0.3333, 0.2942], ["Ga", 0.0082, 0.502, 0.9992], ["Ga", 0.1621, 0.8337, 0.9989], ["Ga", 0.0085, 0.0225, 0.0007], ["Ga", 0.1546, 0.3117, 0.0015], ["Ga", 0.3378, 0.6672, 0.9976], ["Ga", 0.3415, 0.1663, 0.0087], ["Ga", 0.4907, 0.4911, 0.9969], ["Ga", 0.6729, 0.8412, 0.998], ["Ga", 0.4999, 1.0, 0.998], ["Ga", 0.6818, 0.3397, 0.9977], ["Ga", 0.8304, 0.67, 0.9968], ["Ga", 0.8345, 0.1673, 0.0077], ["N", 0.1721, 0.6711, 0.011], ["N", 0.3341, 0.9956, 0.0122], ["N", 0.1777, 0.1663, 0.0158], ["N", 0.3237, 0.4902, 0.01], ["N", 0.5036, 0.8358, 0.0106], ["N", 0.51, 0.3354, 0.0109], ["N", 0.6591, 0.6636, 0.0094], ["N", 0.8363, 0.0018, 0.0135], ["N", 0.6663, 0.1671, 0.0116], ["N", 0.8415, 0.508, 0.0108], ["N", 0.9963, 0.8424, 0.0099], ["N", 0.0012, 0.3336, 0.0133], ["Ga", 0.1681, 0.6673, 0.0469], ["Ga", 0.333, 0.996, 0.0485], ["Ga", 0.1662, 0.1664, 0.0504], ["Ga", 0.3328, 0.4998, 0.0467], ["Ga", 0.5005, 0.8332, 0.0467], ["Ga", 0.5045, 0.3375, 0.048], ["Ga", 0.6661, 0.6664, 0.0462], ["Ga", 0.8329, 0.9975, 0.0491], ["Ga", 0.664, 0.1666, 0.0481], ["Ga", 0.8351, 0.5021, 0.0468], ["Ga", 0.999, 0.8337, 0.0466], ["Ga", 0.0019, 0.3359, 0.0491], ["N", 0.0, 0.5, 0.0595], ["N", 0.1667, 0.8333, 0.0595], ["N", 0.0, 0.0, 0.0595], ["N", 0.1667, 0.3333, 0.0595], ["N", 0.3333, 0.6667, 0.0595], ["N", 0.3333, 0.1667, 0.0595], ["N", 0.5, 0.5, 0.0595], ["N", 0.6667, 0.8333, 0.0595], ["N", 0.5, 0.0, 0.0595], ["N", 0.6667, 0.3333, 0.0595], ["N", 0.8333, 0.6667, 0.0595], ["N", 0.8333, 0.1667, 0.0595], ["Ga", 0.0, 0.5, 0.0955], ["Ga", 0.1667, 0.8333, 0.0955], ["Ga", 0.0, 0.0, 0.0955], ["Ga", 0.1667, 0.3333, 0.0955], ["Ga", 0.3333, 0.6667, 0.0955], ["Ga", 0.3333, 0.1667, 0.0955], ["Ga", 0.5, 0.5, 0.0955], ["Ga", 0.6667, 0.8333, 0.0955], ["Ga", 0.5, 0.0, 0.0955], ["Ga", 0.6667, 0.3333, 0.0955], ["Ga", 0.8333, 0.6667, 0.0955], ["Ga", 0.8333, 0.1667, 0.0955], ["N", 0.1667, 0.6667, 0.1072], ["N", 0.3333, 1.0, 0.1072], ["N", 0.1667, 0.1667, 0.1072], ["N", 0.3333, 0.5, 0.1072], ["N", 0.5, 0.8333, 0.1072], ["N", 0.5, 0.3333, 0.1072], ["N", 0.6667, 0.6667, 0.1072], ["N", 0.8333, 1.0, 0.1072], ["N", 0.6667, 0.1667, 0.1072], ["N", 0.8333, 0.5, 0.1072], ["N", 0.0, 0.8333, 0.1072], ["N", 1.0, 0.3333, 0.1072], ["Ga", 0.1667, 0.6667, 0.1432], ["Ga", 0.3333, 1.0, 0.1432], ["Ga", 0.1667, 0.1667, 0.1432], ["Ga", 0.3333, 0.5, 0.1432], ["Ga", 0.5, 0.8333, 0.1432], ["Ga", 0.5, 0.3333, 0.1432], ["Ga", 0.6667, 0.6667, 0.1432], ["Ga", 0.8333, 1.0, 0.1432], ["Ga", 0.6667, 0.1667, 0.1432], ["Ga", 0.8333, 0.5, 0.1432], ["Ga", 0.0, 0.8333, 0.1432], ["Ga", 1.0, 0.3333, 0.1432], ["N", 0.0, 0.5, 0.1549], ["N", 0.1667, 0.8333, 0.1549], ["N", 0.0, 0.0, 0.1549], ["N", 0.1667, 0.3333, 0.1549], ["N", 0.3333, 0.6667, 0.1549], ["N", 0.3333, 0.1667, 0.1549], ["N", 0.5, 0.5, 0.1549], ["N", 0.6667, 0.8333, 0.1549], ["N", 0.5, 0.0, 0.1549], ["N", 0.6667, 0.3333, 0.1549], ["N", 0.8333, 0.6667, 0.1549], ["N", 0.8333, 0.1667, 0.1549], ["Ga", 0.0, 0.5, 0.1909], ["Ga", 0.1667, 0.8333, 0.1909], ["Ga", 0.0, 0.0, 0.1909], ["Ga", 0.1667, 0.3333, 0.1909], ["Ga", 0.3333, 0.6667, 0.1909], ["Ga", 0.3333, 0.1667, 0.1909], ["Ga", 0.5, 0.5, 0.1909], ["Ga", 0.6667, 0.8333, 0.1909], ["Ga", 0.5, 0.0, 0.1909], ["Ga", 0.6667, 0.3333, 0.1909], ["Ga", 0.8333, 0.6667, 0.1909], ["Ga", 0.8333, 0.1667, 0.1909], ["N", 0.1667, 0.6667, 0.2027], ["N", 0.3333, 1.0, 0.2027], ["N", 0.1667, 0.1667, 0.2027], ["N", 0.3333, 0.5, 0.2027], ["N", 0.5, 0.8333, 0.2027], ["N", 0.5, 0.3333, 0.2027], ["N", 0.6667, 0.6667, 0.2027], ["N", 0.8333, 1.0, 0.2027], ["N", 0.6667, 0.1667, 0.2027], ["N", 0.8333, 0.5, 0.2027], ["N", 0.0, 0.8333, 0.2027], ["N", 1.0, 0.3333, 0.2027], ["H", 0.3333, 1.0, 0.2214], ["H", 0.1667, 0.1667, 0.2214], ["H", 0.3333, 0.5, 0.2214], ["H", 0.5, 0.8333, 0.2214], ["H", 0.6667, 0.6667, 0.2214], ["H", 0.6667, 0.1667, 0.2214], ["H", 0.8333, 0.5, 0.2214], ["H", 0.0, 0.8333, 0.2214], ["H", 1.0, 0.3333, 0.2214], ["Ba", 0.1916, 0.2268, 0.749], ["O", 0.9454, 0.5888, 0.5417], ["O", 0.1664, 0.2845, 0.7018], ["Ba", 0.7902, 0.4719, 0.7384], ["O", 0.4732, 0.2833, 0.8976], ["Ba", 0.9793, 0.1124, 0.5767], ["Ba", 0.693, 0.4917, 0.8831], ["Ba", 0.1972, 0.3601, 0.6486], ["O", 0.9785, 0.7857, 0.8492], ["Ba", 0.3609, 0.354, 0.5843], ["O", 0.6816, 0.6883, 0.7437], ["O", 0.6179, 0.671, 0.8888], ["O", 0.4281, 0.8783, 0.6132], ["O", 0.2544, 0.4104, 0.8982], ["O", 0.1739, 0.5617, 0.6698], ["O", 0.0317, 0.9682, 0.7336], ["O", 0.0479, 0.7243, 0.5977], ["O", 0.6451, 0.3703, 0.602], ["O", 0.8014, 0.7015, 0.6485], ["O", 0.4078, 0.9317, 0.7189], ["Ba", 0.9672, 0.6149, 0.8158], ["Ba", 0.6185, 0.7779, 0.6417], ["O", 0.8378, 0.2064, 0.5516], ["O", 0.0617, 0.1707, 0.9753], ["O", 0.1705, 0.3284, 0.5517], ["Ba", 0.1994, 0.6753, 0.6244], ["Ba", 0.2254, 0.9407, 0.5698], ["Ba", 0.0033, 0.3612, 0.8883], ["O", 0.0976, 0.828, 0.7892], ["Ba", 0.007, 0.9157, 0.9409], ["Ba", 0.8733, 0.8182, 0.7738], ["Ba", 0.4852, 0.0627, 0.8853], ["O", 0.4944, 0.0236, 0.9649], ["Ba", 0.511, 0.7802, 0.7385], ["Ba", 0.9629, 0.6086, 0.6732], ["O", 0.3066, 0.8979, 0.8575], ["Ba", 0.2069, 0.996, 0.8252], ["O", 0.9556, 0.0882, 0.657], ["Ba", 0.1989, 0.3566, 0.8286], ["O", 0.0301, 0.4783, 0.9668], ["O", 0.5899, 0.7821, 0.6938], ["Ba", 0.4439, 0.4626, 0.7033], ["O", 0.0044, 0.9431, 0.5497], ["Ba", 0.6059, 0.6792, 0.9408], ["O", 0.3934, 0.2344, 0.6703], ["Ba", 0.5137, 0.4659, 0.7724], ["Ba", 0.1103, 0.4693, 0.7148], ["O", 0.4454, 0.3001, 0.737], ["O", 0.6993, 0.4932, 0.6951], ["O", 0.1797, 0.8669, 0.6558], ["O", 0.4472, 0.5296, 0.6278], ["Ba", 0.8137, 0.0888, 0.6946], ["Ba", 0.1841, 0.8596, 0.7431], ["Ba", 0.5556, 0.2005, 0.7029], ["Ba", 0.6077, 0.4451, 0.645], ["O", 0.2521, 0.9719, 0.9118], ["O", 0.49, 0.9981, 0.5509], ["Ba", 0.8075, 0.1509, 0.6283], ["Ba", 0.7258, 0.0958, 0.9419], ["O", 0.8221, 0.6679, 0.9631], ["O", 0.2708, 0.2806, 0.7957], ["Ba", 0.0721, 0.4774, 0.5698], ["O", 0.7062, 0.3373, 0.9647], ["O", 0.1547, 0.1602, 0.8527], ["O", 0.2325, 0.1117, 0.6027], ["Ba", 0.3877, 0.8355, 0.6785], ["O", 0.6544, 0.5315, 0.542], ["O", 0.7965, 0.3503, 0.9115], ["O", 0.4515, 0.4437, 0.9641], ["O", 0.3775, 0.1977, 0.5496], ["La", 0.2274, 0.1887, 0.8923], ["O", 0.7721, 0.9293, 0.6045], ["Ba", 0.4047, 0.0813, 0.6327], ["O", 0.0099, 0.6584, 0.7182], ["Ba", 0.8038, 0.756, 0.7031], ["O", 0.6308, 0.0855, 0.6644], ["Ba", 0.1534, 0.0682, 0.687], ["O", 0.9085, 0.7023, 0.9071], ["O", 0.3197, 0.6585, 0.552], ["Ba", 0.3973, 0.6662, 0.8842], ["La", 0.3155, 0.8266, 0.9399], ["O", 0.7243, 0.8954, 0.9661], ["O", 0.9942, 0.08, 0.907], ["Ba", 0.0043, 0.9136, 0.6288], ["Ba", 0.5359, 0.8394, 0.5773], ["O", 0.059, 0.5341, 0.856], ["Ba", 0.2062, 0.4292, 0.9453], ["O", 0.8362, 0.2919, 0.718], ["Ba", 0.8107, 0.633, 0.5844], ["O", 0.3656, 0.6721, 0.9642], ["La", 0.9022, 0.533, 0.9399], ["O", 0.3323, 0.5336, 0.742], ["O", 0.7735, 0.5617, 0.7856], ["O", 0.5153, 0.895, 0.9137], ["Ba", 0.8547, 0.8765, 0.8765], ["O", 0.1583, 0.8458, 0.9658], ["Ba", 0.6329, 0.2601, 0.5627], ["Ba", 0.4756, 0.2425, 0.9446], ["La", 0.1084, 0.7449, 0.8803], ["O", 0.151, 0.6202, 0.9147], ["O", 0.0579, 0.3543, 0.6097]]}, "structure_after_r2scan": {"lattice_angstrom": [[9.567, 5.524, 0.0], [-9.567, 5.524, 0.0], [0.0, 0.0, 54.417]], "sites_fractional": [["Ga", 0.9935, 0.5129, 0.5143], ["Ga", 0.1603, 0.8264, 0.51], ["Ga", 0.9982, 0.9897, 0.5184], ["Ga", 0.1708, 0.3345, 0.5196], ["Ga", 0.3342, 0.6626, 0.5191], ["Ga", 0.3341, 0.1732, 0.5177], ["Ga", 0.5236, 0.5071, 0.5166], ["Ga", 0.6707, 0.8393, 0.5091], ["Ga", 0.4958, 0.9996, 0.5186], ["Ga", 0.6608, 0.3285, 0.5065], ["Ga", 0.8282, 0.6439, 0.5194], ["Ga", 0.838, 0.1805, 0.5192], ["N", 0.1723, 0.6659, 0.503], ["N", 0.3296, 0.9998, 0.5048], ["N", 0.1623, 0.1632, 0.5054], ["N", 0.3448, 0.5005, 0.5064], ["N", 0.4986, 0.8344, 0.505], ["N", 0.4963, 0.3331, 0.5021], ["N", 0.677, 0.6769, 0.5026], ["N", 0.8389, 0.0103, 0.5056], ["N", 0.6641, 0.1614, 0.504], ["N", 0.8246, 0.4927, 0.5003], ["N", 0.9914, 0.8229, 0.5038], ["N", 0.0055, 0.345, 0.5055], ["Ga", 0.1681, 0.6654, 0.4674], ["Ga", 0.3341, 0.0019, 0.4684], ["Ga", 0.1659, 0.1666, 0.4695], ["Ga", 0.3346, 0.4994, 0.4699], ["Ga", 0.497, 0.8326, 0.4683], ["Ga", 0.4965, 0.3334, 0.4668], ["Ga", 0.668, 0.6661, 0.4674], ["Ga", 0.8372, 0.0042, 0.4685], ["Ga", 0.667, 0.163, 0.4678], ["Ga", 0.8345, 0.5019, 0.4659], ["Ga", 0.9967, 0.8321, 0.4681], ["Ga", 0.0017, 0.3351, 0.4694], ["N", 0.0, 0.5, 0.4561], ["N", 0.1667, 0.8333, 0.4561], ["N", 0.0, 0.0, 0.4561], ["N", 0.1667, 0.3333, 0.4561], ["N", 0.3333, 0.6667, 0.4561], ["N", 0.3333, 0.1667, 0.4561], ["N", 0.5, 0.5, 0.4561], ["N", 0.6667, 0.8333, 0.4561], ["N", 0.5, 0.0, 0.4561], ["N", 0.6667, 0.3333, 0.4561], ["N", 0.8333, 0.6667, 0.4561], ["N", 0.8333, 0.1667, 0.4561], ["Ga", 0.0, 0.5, 0.4201], ["Ga", 0.1667, 0.8333, 0.4201], ["Ga", 0.0, 0.0, 0.4201], ["Ga", 0.1667, 0.3333, 0.4201], ["Ga", 0.3333, 0.6667, 0.4201], ["Ga", 0.3333, 0.1667, 0.4201], ["Ga", 0.5, 0.5, 0.4201], ["Ga", 0.6667, 0.8333, 0.4201], ["Ga", 0.5, 0.0, 0.4201], ["Ga", 0.6667, 0.3333, 0.4201], ["Ga", 0.8333, 0.6667, 0.4201], ["Ga", 0.8333, 0.1667, 0.4201], ["N", 0.1667, 0.6667, 0.4084], ["N", 0.3333, 1.0, 0.4084], ["N", 0.1667, 0.1667, 0.4084], ["N", 0.3333, 0.5, 0.4084], ["N", 0.5, 0.8333, 0.4084], ["N", 0.5, 0.3333, 0.4084], ["N", 0.6667, 0.6667, 0.4084], ["N", 0.8333, 1.0, 0.4084], ["N", 0.6667, 0.1667, 0.4084], ["N", 0.8333, 0.5, 0.4084], ["N", 0.0, 0.8333, 0.4084], ["N", 1.0, 0.3333, 0.4084], ["Ga", 0.1667, 0.6667, 0.3724], ["Ga", 0.3333, 1.0, 0.3724], ["Ga", 0.1667, 0.1667, 0.3724], ["Ga", 0.3333, 0.5, 0.3724], ["Ga", 0.5, 0.8333, 0.3724], ["Ga", 0.5, 0.3333, 0.3724], ["Ga", 0.6667, 0.6667, 0.3724], ["Ga", 0.8333, 1.0, 0.3724], ["Ga", 0.6667, 0.1667, 0.3724], ["Ga", 0.8333, 0.5, 0.3724], ["Ga", 0.0, 0.8333, 0.3724], ["Ga", 1.0, 0.3333, 0.3724], ["N", 0.0, 0.5, 0.3607], ["N", 0.1667, 0.8333, 0.3607], ["N", 0.0, 0.0, 0.3607], ["N", 0.1667, 0.3333, 0.3607], ["N", 0.3333, 0.6667, 0.3607], ["N", 0.3333, 0.1667, 0.3607], ["N", 0.5, 0.5, 0.3607], ["N", 0.6667, 0.8333, 0.3607], ["N", 0.5, 0.0, 0.3607], ["N", 0.6667, 0.3333, 0.3607], ["N", 0.8333, 0.6667, 0.3607], ["N", 0.8333, 0.1667, 0.3607], ["Ga", 0.0, 0.5, 0.3247], ["Ga", 0.1667, 0.8333, 0.3247], ["Ga", 0.0, 0.0, 0.3247], ["Ga", 0.1667, 0.3333, 0.3247], ["Ga", 0.3333, 0.6667, 0.3247], ["Ga", 0.3333, 0.1667, 0.3247], ["Ga", 0.5, 0.5, 0.3247], ["Ga", 0.6667, 0.8333, 0.3247], ["Ga", 0.5, 0.0, 0.3247], ["Ga", 0.6667, 0.3333, 0.3247], ["Ga", 0.8333, 0.6667, 0.3247], ["Ga", 0.8333, 0.1667, 0.3247], ["N", 0.1667, 0.6667, 0.3129], ["N", 0.3333, 1.0, 0.3129], ["N", 0.1667, 0.1667, 0.3129], ["N", 0.3333, 0.5, 0.3129], ["N", 0.5, 0.8333, 0.3129], ["N", 0.5, 0.3333, 0.3129], ["N", 0.6667, 0.6667, 0.3129], ["N", 0.8333, 1.0, 0.3129], ["N", 0.6667, 0.1667, 0.3129], ["N", 0.8333, 0.5, 0.3129], ["N", 0.0, 0.8333, 0.3129], ["N", 1.0, 0.3333, 0.3129], ["H", 0.3333, 1.0, 0.2942], ["H", 0.1667, 0.1667, 0.2942], ["H", 0.3333, 0.5, 0.2942], ["H", 0.5, 0.8333, 0.2942], ["H", 0.6667, 0.6667, 0.2942], ["H", 0.6667, 0.1667, 0.2942], ["H", 0.8333, 0.5, 0.2942], ["H", 0.0, 0.8333, 0.2942], ["H", 1.0, 0.3333, 0.2942], ["Ga", 0.005, 0.5019, 0.9991], ["Ga", 0.1603, 0.8344, 0.9991], ["Ga", 0.0068, 0.0216, 0.001], ["Ga", 0.1539, 0.3129, 0.0015], ["Ga", 0.3354, 0.6679, 0.9972], ["Ga", 0.3405, 0.1663, 0.0079], ["Ga", 0.4892, 0.4907, 0.9968], ["Ga", 0.6706, 0.8407, 0.9979], ["Ga", 0.4985, 0.0001, 0.9975], ["Ga", 0.6793, 0.3395, 0.9976], ["Ga", 0.8281, 0.6695, 0.9972], ["Ga", 0.8359, 0.1677, 0.006], ["N", 0.1699, 0.671, 0.0109], ["N", 0.3332, 0.996, 0.0122], ["N", 0.1771, 0.1667, 0.0155], ["N", 0.323, 0.4916, 0.01], ["N", 0.5014, 0.8357, 0.0106], ["N", 0.5085, 0.3355, 0.0111], ["N", 0.6572, 0.6637, 0.0097], ["N", 0.8345, 0.0014, 0.0134], ["N", 0.6668, 0.1669, 0.0112], ["N", 0.8394, 0.5077, 0.011], ["N", 0.9946, 0.8418, 0.0104], ["N", 0.0006, 0.3346, 0.0133], ["Ga", 0.1678, 0.6672, 0.0467], ["Ga", 0.333, 0.9964, 0.0482], ["Ga", 0.1664, 0.1665, 0.0501], ["Ga", 0.3325, 0.4999, 0.0464], ["Ga", 0.5002, 0.8333, 0.0464], ["Ga", 0.5042, 0.3373, 0.0477], ["Ga", 0.6655, 0.6664, 0.046], ["Ga", 0.8325, 0.998, 0.0487], ["Ga", 0.6646, 0.1665, 0.0475], ["Ga", 0.8348, 0.502, 0.0467], ["Ga", 0.9985, 0.8337, 0.0466], ["Ga", 0.0012, 0.3355, 0.0487], ["N", 0.0, 0.5, 0.0595], ["N", 0.1667, 0.8333, 0.0595], ["N", 0.0, 0.0, 0.0595], ["N", 0.1667, 0.3333, 0.0595], ["N", 0.3333, 0.6667, 0.0595], ["N", 0.3333, 0.1667, 0.0595], ["N", 0.5, 0.5, 0.0595], ["N", 0.6667, 0.8333, 0.0595], ["N", 0.5, 0.0, 0.0595], ["N", 0.6667, 0.3333, 0.0595], ["N", 0.8333, 0.6667, 0.0595], ["N", 0.8333, 0.1667, 0.0595], ["Ga", 0.0, 0.5, 0.0955], ["Ga", 0.1667, 0.8333, 0.0955], ["Ga", 0.0, 0.0, 0.0955], ["Ga", 0.1667, 0.3333, 0.0955], ["Ga", 0.3333, 0.6667, 0.0955], ["Ga", 0.3333, 0.1667, 0.0955], ["Ga", 0.5, 0.5, 0.0955], ["Ga", 0.6667, 0.8333, 0.0955], ["Ga", 0.5, 0.0, 0.0955], ["Ga", 0.6667, 0.3333, 0.0955], ["Ga", 0.8333, 0.6667, 0.0955], ["Ga", 0.8333, 0.1667, 0.0955], ["N", 0.1667, 0.6667, 0.1072], ["N", 0.3333, 1.0, 0.1072], ["N", 0.1667, 0.1667, 0.1072], ["N", 0.3333, 0.5, 0.1072], ["N", 0.5, 0.8333, 0.1072], ["N", 0.5, 0.3333, 0.1072], ["N", 0.6667, 0.6667, 0.1072], ["N", 0.8333, 1.0, 0.1072], ["N", 0.6667, 0.1667, 0.1072], ["N", 0.8333, 0.5, 0.1072], ["N", 0.0, 0.8333, 0.1072], ["N", 1.0, 0.3333, 0.1072], ["Ga", 0.1667, 0.6667, 0.1432], ["Ga", 0.3333, 1.0, 0.1432], ["Ga", 0.1667, 0.1667, 0.1432], ["Ga", 0.3333, 0.5, 0.1432], ["Ga", 0.5, 0.8333, 0.1432], ["Ga", 0.5, 0.3333, 0.1432], ["Ga", 0.6667, 0.6667, 0.1432], ["Ga", 0.8333, 1.0, 0.1432], ["Ga", 0.6667, 0.1667, 0.1432], ["Ga", 0.8333, 0.5, 0.1432], ["Ga", 0.0, 0.8333, 0.1432], ["Ga", 1.0, 0.3333, 0.1432], ["N", 0.0, 0.5, 0.1549], ["N", 0.1667, 0.8333, 0.1549], ["N", 0.0, 0.0, 0.1549], ["N", 0.1667, 0.3333, 0.1549], ["N", 0.3333, 0.6667, 0.1549], ["N", 0.3333, 0.1667, 0.1549], ["N", 0.5, 0.5, 0.1549], ["N", 0.6667, 0.8333, 0.1549], ["N", 0.5, 0.0, 0.1549], ["N", 0.6667, 0.3333, 0.1549], ["N", 0.8333, 0.6667, 0.1549], ["N", 0.8333, 0.1667, 0.1549], ["Ga", 0.0, 0.5, 0.1909], ["Ga", 0.1667, 0.8333, 0.1909], ["Ga", 0.0, 0.0, 0.1909], ["Ga", 0.1667, 0.3333, 0.1909], ["Ga", 0.3333, 0.6667, 0.1909], ["Ga", 0.3333, 0.1667, 0.1909], ["Ga", 0.5, 0.5, 0.1909], ["Ga", 0.6667, 0.8333, 0.1909], ["Ga", 0.5, 0.0, 0.1909], ["Ga", 0.6667, 0.3333, 0.1909], ["Ga", 0.8333, 0.6667, 0.1909], ["Ga", 0.8333, 0.1667, 0.1909], ["N", 0.1667, 0.6667, 0.2027], ["N", 0.3333, 1.0, 0.2027], ["N", 0.1667, 0.1667, 0.2027], ["N", 0.3333, 0.5, 0.2027], ["N", 0.5, 0.8333, 0.2027], ["N", 0.5, 0.3333, 0.2027], ["N", 0.6667, 0.6667, 0.2027], ["N", 0.8333, 1.0, 0.2027], ["N", 0.6667, 0.1667, 0.2027], ["N", 0.8333, 0.5, 0.2027], ["N", 0.0, 0.8333, 0.2027], ["N", 1.0, 0.3333, 0.2027], ["H", 0.3333, 1.0, 0.2214], ["H", 0.1667, 0.1667, 0.2214], ["H", 0.3333, 0.5, 0.2214], ["H", 0.5, 0.8333, 0.2214], ["H", 0.6667, 0.6667, 0.2214], ["H", 0.6667, 0.1667, 0.2214], ["H", 0.8333, 0.5, 0.2214], ["H", 0.0, 0.8333, 0.2214], ["H", 1.0, 0.3333, 0.2214], ["Ba", 0.1423, 0.2257, 0.7513], ["O", 0.9587, 0.6079, 0.5406], ["O", 0.1401, 0.2853, 0.7004], ["Ba", 0.8023, 0.4879, 0.7414], ["O", 0.444, 0.2847, 0.8957], ["Ba", 0.9751, 0.1243, 0.5796], ["Ba", 0.6712, 0.4984, 0.8824], ["Ba", 0.175, 0.3612, 0.6494], ["O", 0.9479, 0.7795, 0.8504], ["Ba", 0.3613, 0.3569, 0.5866], ["O", 0.6491, 0.6572, 0.7451], ["O", 0.594, 0.6741, 0.8889], ["O", 0.43, 0.8758, 0.6177], ["O", 0.2281, 0.4095, 0.8984], ["O", 0.1587, 0.5707, 0.669], ["O", 0.979, 0.9701, 0.7337], ["O", 0.039, 0.7501, 0.5979], ["O", 0.5865, 0.3017, 0.6067], ["O", 0.7888, 0.7042, 0.6534], ["O", 0.3958, 0.9231, 0.7219], ["Ba", 0.9506, 0.6177, 0.8162], ["Ba", 0.5972, 0.7639, 0.6416], ["O", 0.8365, 0.216, 0.5516], ["O", 0.0531, 0.1707, 0.9759], ["O", 0.1652, 0.3319, 0.5526], ["Ba", 0.1794, 0.6886, 0.6266], ["Ba", 0.2216, 0.9561, 0.5709], ["Ba", 0.9799, 0.3639, 0.8883], ["O", 0.071, 0.8333, 0.7893], ["Ba", 0.9933, 0.9164, 0.9414], ["Ba", 0.8392, 0.8042, 0.7737], ["Ba", 0.4584, 0.067, 0.8842], ["O", 0.4861, 0.022, 0.9647], ["Ba", 0.4855, 0.7591, 0.7404], ["Ba", 0.9586, 0.6229, 0.6775], ["O", 0.279, 0.9055, 0.8569], ["Ba", 0.1745, 0.0049, 0.8245], ["O", 0.9426, 0.1035, 0.6552], ["Ba", 0.1762, 0.3577, 0.8297], ["O", 0.0187, 0.476, 0.9666], ["O", 0.5366, 0.7352, 0.6953], ["Ba", 0.4273, 0.4464, 0.7054], ["O", 0.9815, 0.9381, 0.5506], ["Ba", 0.5977, 0.6766, 0.9401], ["O", 0.3993, 0.237, 0.6723], ["Ba", 0.482, 0.4283, 0.7718], ["Ba", 0.1215, 0.496, 0.7156], ["O", 0.3653, 0.2378, 0.7361], ["O", 0.6912, 0.4824, 0.6989], ["O", 0.1693, 0.8759, 0.658], ["O", 0.441, 0.517, 0.6281], ["Ba", 0.8562, 0.1205, 0.6985], ["Ba", 0.182, 0.8975, 0.7454], ["Ba", 0.562, 0.2014, 0.7049], ["Ba", 0.6069, 0.4419, 0.6474], ["O", 0.2315, 0.9722, 0.9119], ["O", 0.4938, 0.0123, 0.5514], ["Ba", 0.7786, 0.1483, 0.6304], ["Ba", 0.7145, 0.0863, 0.9395], ["O", 0.8149, 0.6681, 0.9638], ["O", 0.2424, 0.2621, 0.7989], ["Ba", 0.0703, 0.4865, 0.5709], ["O", 0.7001, 0.339, 0.9647], ["O", 0.104, 0.154, 0.8548], ["O", 0.2089, 0.1129, 0.6031], ["Ba", 0.3889, 0.8451, 0.68], ["O", 0.6572, 0.535, 0.542], ["O", 0.7681, 0.3586, 0.9109], ["O", 0.4463, 0.4417, 0.9643], ["O", 0.3762, 0.2066, 0.5498], ["La", 0.1973, 0.1885, 0.893], ["O", 0.7634, 0.9003, 0.6017], ["Ba", 0.3951, 0.0875, 0.6334], ["O", 0.0144, 0.6797, 0.7219], ["Ba", 0.7716, 0.75, 0.704], ["O", 0.634, 0.0971, 0.6685], ["Ba", 0.173, 0.0774, 0.6923], ["O", 0.8854, 0.7087, 0.908], ["O", 0.3194, 0.667, 0.5519], ["Ba", 0.3705, 0.6659, 0.8842], ["La", 0.3021, 0.8284, 0.9395], ["O", 0.715, 0.8936, 0.9659], ["O", 0.9651, 0.0849, 0.9099], ["Ba", 0.9915, 0.9222, 0.6329], ["Ba", 0.5262, 0.8471, 0.5787], ["O", 0.0525, 0.5406, 0.8564], ["Ba", 0.1934, 0.4279, 0.9453], ["O", 0.8624, 0.3129, 0.7226], ["Ba", 0.8226, 0.7082, 0.5803], ["O", 0.3558, 0.6724, 0.9638], ["La", 0.8916, 0.5362, 0.9395], ["O", 0.3114, 0.508, 0.7463], ["O", 0.7464, 0.5461, 0.7883], ["O", 0.4979, 0.9023, 0.9127], ["Ba", 0.8352, 0.8828, 0.8775], ["O", 0.1507, 0.8498, 0.9663], ["Ba", 0.6352, 0.2777, 0.5648], ["Ba", 0.4773, 0.2473, 0.9425], ["La", 0.0864, 0.7489, 0.8799], ["O", 0.1281, 0.6205, 0.9153], ["O", 0.0306, 0.3588, 0.6104]]}, "definitions": "The barrier for holes is the channel's valence edge less the insulator's, and that for electrons is the insulator's conduction edge less the channel's. By our own rule, the glass's valence edge passes over one filled level for every 20 anions, which in oxides usually puts it 0.2 to 0.7 eV under the highest, and with nitrogen can put it further. Its conduction edge passes over up to as many empty levels that are spread over fewer than ten atoms.", "run_times": ["r²SCAN and HSE06 on the channel's crystal (4 atoms): 11 s on 16 vCPUs (Intel Xeon).", "melt, quench and vibrations of the glass with PET-MAD, 6 runs (88 atoms): 1,085 to 1,331 s each on 4 vCPUs (AMD EPYC).", "r²SCAN relaxation of the glass in the DFT code, 6 runs (88 atoms): 281 to 1,366 s each on 16 vCPUs (AMD EPYC, Intel Xeon).", "levels of the glass in the DFT code, once with HSE06 and twice with dielectric-dependent PBE0, 6 runs (88 atoms): 276 to 841 s each on 16 vCPUs (AMD EPYC, Intel Xeon).", "melt and quench of the insulator on the channel with PET-MAD, 10 runs (269 atoms): 839 to 2,371 s each on 16 vCPUs (AMD EPYC).", "r²SCAN relaxation of the stack in the DFT code, 10 runs (359 atoms): 612 to 1,349 s each on 16 vCPUs (AMD EPYC, Intel Xeon)."]}